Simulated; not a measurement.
{"molecule": "NbCl5(thf)", "what": "How pentachloro(tetrahydrofuran)niobium ionises, takes up an electron and breaks into ions, in the gas", "formula": "C4H8Cl5NbO", "ligands": {"thf": "tetrahydrofuran"}, "about": "Each species is calculated as one molecule in vacuum, in its lowest form found. Molecules are chosen to fill series, and some have never been made.", "series": ["The ions of MCl5(thf), in the gas", "The ions of NbCl5L (L neutral), in the gas", "Ions by the loss of Cl from MCl5(thf), in the gas", "Ions by the loss of Cl from NbCl5L (L neutral), in the gas", "Ions by the loss of thf from MCl5(thf), in the gas", "Ions by the loss of L from NbCl5L (L neutral), in the gas"], "method": {"program": "PySCF 2.15.1, with density fitting. Our own code converges most of its orbitals, by direct minimisation, moves the atoms, and does some of its sums in a faster order.", "structures": "Relaxed in ωB97X-D3(BJ) and def2-TZVP (def2-SVP on C and H past 12 atoms), with core potentials beyond Kr, and with diffuse s and p functions for an anion. Differences of its forces gave the harmonic vibrations. Hirshfeld's charges and spins rest on spherical, spin-restricted Hartree–Fock atoms in their ground configurations, with fractional fillings.", "search": "A neutral's shapes, conformers and spins were searched with the learned potential OrbMol-v2, and then with DFT. Each ion was relaxed in its likely spins, first in def2-SVP, from the neutral's structure, from forms that the potential proposed and, with up to 8 atoms, from stretched and bent ones. It's the lowest form that any start reached, even if its bonds changed. Other isomers weren't searched for, and may lie lower.", "energies": "Differences of single points on those structures, with all electrons and scalar relativity (X2C), in x2c-TZVPPall with diffuse s, p and d functions (on H, x2c-TZVPall with a diffuse s). Each electronic state is the lowest found in ωB97X-D3(BJ), and the other methods start from it. Open shells are unrestricted, and so is a singlet where that was found to lower it. The main method is ωB97M-V, whose VV10 term is added after convergence, and B2GP-PLYP is a double hybrid. Each species has the spin that is lowest in ωB97M-V, unless all three other functionals put another lower. PBE0, and r²SCAN more so, tend to spread a hole or an extra electron too widely, which makes such ions too stable. An anion counts only if it holds its electron, in ωB97M-V and at its own structure, since the energy of one that doesn't depends on the basis.", "shared_terms": "Every method's value includes the same spin–orbit shift, from two-component X2C with Boettger's screening, in a split-valence basis, with 30% exact and 70% non-collinear Slater exchange, whose spin part is scaled where a transition metal's spin would otherwise change. In tests that scaling itself lowered a state by up to 0.14 eV (2% of an ionisation energy), and which states had it isn't recorded. The shift can also miss much of a degenerate level's lowering, which matters most in small radicals of heavy metals. Adiabatic values and thresholds are for 0 K, with the same unscaled zero-point energies. Vertical ones have none. An affinity is positive where the anion lies below the neutral.", "neutrals_whose_search_was_refined_in_PBE0-D3(BJ)_in_dft": ["NbCl5(thf)", "NbCl5", "THF"]}, "checks_against_measurements": ["On 24 measured vertical ionisation energies of transition metals' compounds (d⁰ and d¹⁰ halides and oxides, metallocenes and two carbonyls), ωB97M-V is off by a mean of 0.22 eV (2.3%), which passes the limit of 5% that was set beforehand, as do its trends. It had no case like this one, so this counts as unchecked.", "On 23 measured adiabatic ionisation energies of transition metals' compounds (small oxides, carbonyls, Cp compounds and three monofluorides), ωB97M-V is off by a mean of 0.22 eV (2.9%), which passes the limit of 5% that was set beforehand, as do its trends. It had no case like this one, so this counts as unchecked.", "On 36 measured adiabatic electron affinities of transition metals' compounds (mostly oxides and carbonyls, with only two halides), ωB97M-V is off by a mean of 0.20 eV (9.8%), which passes the limit of 12% that was set beforehand, as do its trends. It had no case like this one, so this counts as unchecked.", "On 14 measured vertical detachment energies (two thirds of them of metal halides' closed-shell anions), ωB97M-V is off by a mean of 0.13 eV (2.7%), but that is too few to judge. It gave no value for 1 more. Its mean signed error is -2.0%, and its largest is 0.22 eV. Its differences between related molecules are 17% off, and 5 of the 5 that are clearly not zero have the right sign. The other methods' mean errors are PBE0-D3(BJ) 11.1% on 14, r²SCAN-D4 15.0% on 14, B2GP-PLYP-D3(BJ) 5.4% on 14, CCSD(T) 1.2% on 14.", "On 16 measured thresholds of dissociative ionisation (of halomethanes, three hydrides and three carbonyls), ωB97M-V is off by a mean of 0.25 eV (2.1%), which passes the limit of 3% that was set beforehand, as do its trends. It had no case like this one, so this counts as unchecked.", "Vertical affinities and the other thresholds have no check of their own."], "check_of_the_search": "120 of these molecules, of up to 25 atoms, were drawn at random and calculated again from other starts, with twice the search. Of 63 main-group ones, 59 kept their ionisation energies and adiabatic affinity within 0.05 eV (about 0.5% of an ionisation energy), and in 1 a value changed by over 0.2 eV or only one search found the ion. Of 57 with a transition metal, 54 kept their ionisation energies and adiabatic affinity within 0.05 eV (about 0.5% of an ionisation energy), and in none a value changed by over 0.2 eV or only one search found the ion.", "check_in_a_second_code": "Psi4 1.11 repeated ωB97M-V's single points for 56 small molecules drawn at random, from its own first guess and with no search for the electronic state. Of 99 adiabatic ionisation energies and affinities, 88 agree within 0.02 eV (about 0.2% of an ionisation energy, or 1% of an affinity), and 9 differ by over 0.1 eV. In 8 of those Psi4's total energies are the higher, as they would be if it stopped in a higher state. The median difference is 0.3 meV. ", "doubts": ["Some of these results are doubtful; see the notes after them."], "ionisation": {"vertical_ionisation_energy": {"eV": {"ωB97M-V": 10.44, "PBE0-D3(BJ)": 9.93, "r²SCAN-D4": 9.6, "B2GP-PLYP-D3(BJ)": 10.29}, "agreement": "They agree on its sign, and span 0.84 eV (8% of ωB97M-V's).", "of_which_eV": {"spin–orbit": 0.0}}, "adiabatic_ionisation_energy": {"eV": {"ωB97M-V": 9.4, "PBE0-D3(BJ)": 9.24, "r²SCAN-D4": 9.2, "B2GP-PLYP-D3(BJ)": 9.35}, "agreement": "They agree on its sign, and span 0.20 eV (2% of ωB97M-V's).", "of_which_eV": {"zero-point": 0.0, "spin–orbit": 0.0}}, "the_ion's_relaxation_from_the_neutral's_structure_in_ωB97M-V_eV": -1.04, "the_orbital_that_is_emptied_in_ωB97M-V": {"percent_on": {"Cl 3p": 100}, "rms_radius_Å": 2.4, "without_that_electron_it_is_a": "doublet"}}, "attachment": {"vertical_electron_affinity": {"eV": {"ωB97M-V": 2.67, "PBE0-D3(BJ)": 2.43, "r²SCAN-D4": 2.18, "B2GP-PLYP-D3(BJ)": 2.31}, "agreement": "They agree on its sign, and span 0.49 eV (18% of ωB97M-V's).", "of_which_eV": {"spin–orbit": 0.02}}, "adiabatic_electron_affinity": {"eV": {"ωB97M-V": 3.08, "PBE0-D3(BJ)": 2.79, "r²SCAN-D4": 2.59, "B2GP-PLYP-D3(BJ)": 2.69}, "agreement": "They agree on its sign, and span 0.49 eV (16% of ωB97M-V's).", "of_which_eV": {"zero-point": 0.04, "spin–orbit": 0.01}}, "anion's_vertical_detachment_energy": {"eV": {"ωB97M-V": 3.3, "PBE0-D3(BJ)": 3.0, "r²SCAN-D4": 2.7, "B2GP-PLYP-D3(BJ)": 2.87}, "agreement": "They agree on its sign, and span 0.60 eV (18% of ωB97M-V's).", "of_which_eV": {"spin–orbit": 0.01}}, "the_ion's_relaxation_from_the_neutral's_structure_in_ωB97M-V_eV": -0.38, "the_extra_electron's_orbital_in_the_relaxed_anion_in_ωB97M-V": {"percent_on": {"Nb 4d": 68, "Cl 3p": 26, "beyond the free atoms' filled and partly filled shells": 6}, "rms_radius_Å": 1.7, "without_that_electron_it_is_a": "singlet"}}, "breaking": {"a_threshold_is": "The least energy that an electron has to bring, for two parts at rest in their lowest forms. An ion can appear later than that, since no barrier or rate of breaking is calculated, and attachment happens only at the molecule's resonances, which aren't calculated either. A negative threshold means that the step gives out energy. To break a bond into neutrals or an ion pair, an electron usually has to excite the molecule first, which can take several eV more than the energy given. Only the breaks that are listed were calculated, and another, such as one within a ligand or the loss of H2 or HX, may need less.", "breaks": [{"parts": [{"species": "NbCl4(thf)", "name": "tetrachloro(tetrahydrofuran)niobium", "spins": {"NbCl4(thf)": "doublet", "NbCl4(thf)⁺": "singlet", "NbCl4(thf)⁻": "triplet"}, "in_ωB97M-V_eV": {"adiabatic ionisation energy": 7.28, "adiabatic electron affinity": 2.24}}, {"species": "Cl", "name": "chlorine atom", "spins": {"Cl": "doublet", "Cl⁺": "triplet", "Cl⁻": "singlet"}, "in_ωB97M-V_eV": {"adiabatic ionisation energy": 12.99, "adiabatic electron affinity": 3.59}}], "thresholds": [{"bond dissociation energy at 0 K": "NbCl5(thf) → NbCl4(thf) + Cl", "eV": {"ωB97M-V": 2.72, "PBE0-D3(BJ)": 2.88, "r²SCAN-D4": 3.13, "B2GP-PLYP-D3(BJ)": 3.03}, "agreement": "They agree on its sign, and span 0.41 eV (15% of ωB97M-V's).", "of_which_eV": {"zero-point": -0.05, "spin–orbit": -0.04}}, {"dissociative ionisation": "e⁻ + NbCl5(thf) → NbCl4(thf)⁺ + Cl + 2 e⁻", "eV": {"ωB97M-V": 10.0, "PBE0-D3(BJ)": 9.96, "r²SCAN-D4": 10.0, "B2GP-PLYP-D3(BJ)": 9.97}, "agreement": "They agree on its sign, and span 0.04 eV (0% of ωB97M-V's).", "of_which_eV": {"zero-point": -0.03, "spin–orbit": -0.04}, "dissociation_energy_of_NbCl5(thf)⁺_into_these_in_ωB97M-V_eV": 0.6}, {"dissociative ionisation": "e⁻ + NbCl5(thf) → NbCl4(thf) + Cl⁺ + 2 e⁻", "eV": {"ωB97M-V": 15.7, "PBE0-D3(BJ)": 15.85, "r²SCAN-D4": 16.16, "B2GP-PLYP-D3(BJ)": 15.91}, "agreement": "They agree on its sign, and span 0.46 eV (3% of ωB97M-V's).", "of_which_eV": {"zero-point": -0.05, "spin–orbit": -0.02}, "dissociation_energy_of_NbCl5(thf)⁺_into_these_in_ωB97M-V_eV": 6.3}, {"dissociative attachment": "e⁻ + NbCl5(thf) → NbCl4(thf)⁻ + Cl", "eV": {"ωB97M-V": 0.47, "PBE0-D3(BJ)": 0.81, "r²SCAN-D4": 1.17, "B2GP-PLYP-D3(BJ)": 1.01}, "agreement": "They agree on its sign, and span 0.70 eV (149% of ωB97M-V's).", "of_which_eV": {"zero-point": -0.09, "spin–orbit": -0.04}, "dissociation_energy_of_NbCl5(thf)⁻_into_these_in_ωB97M-V_eV": 3.55}, {"dissociative attachment": "e⁻ + NbCl5(thf) → NbCl4(thf) + Cl⁻", "eV": {"ωB97M-V": -0.87, "PBE0-D3(BJ)": -0.64, "r²SCAN-D4": -0.44, "B2GP-PLYP-D3(BJ)": -0.48}, "agreement": "They agree on its sign, and span 0.43 eV (49% of ωB97M-V's).", "of_which_eV": {"zero-point": -0.05, "spin–orbit": 0.0}, "dissociation_energy_of_NbCl5(thf)⁻_into_these_in_ωB97M-V_eV": 2.21}, {"ion pair": "e⁻ + NbCl5(thf) → NbCl4(thf)⁺ + Cl⁻ + e⁻", "eV": {"ωB97M-V": 6.42, "PBE0-D3(BJ)": 6.44, "r²SCAN-D4": 6.43, "B2GP-PLYP-D3(BJ)": 6.46}, "agreement": "They agree on its sign, and span 0.04 eV (1% of ωB97M-V's).", "of_which_eV": {"zero-point": -0.03, "spin–orbit": 0.0}}]}, {"parts": [{"species": "NbCl5", "name": "niobium pentachloride", "spins": {"NbCl5": "singlet", "NbCl5⁺": "doublet", "NbCl5⁻": "doublet"}, "in_ωB97M-V_eV": {"adiabatic ionisation energy": 10.2, "adiabatic electron affinity": 3.42}}, {"species": "THF", "name": "tetrahydrofuran", "spins": {"THF": "singlet", "THF⁺": "doublet"}, "in_ωB97M-V_eV": {"adiabatic ionisation energy": 9.22}, "notes": ["No form of THF⁻ was found that holds its electron and lies less than 1 eV above THF, in ωB97X-D3(BJ) and without zero-point energy."]}], "thresholds": [{"bond dissociation energy at 0 K": "NbCl5(thf) → NbCl5 + THF", "eV": {"ωB97M-V": 1.01, "PBE0-D3(BJ)": 0.92, "r²SCAN-D4": 0.94, "B2GP-PLYP-D3(BJ)": 1.08}, "agreement": "They agree on its sign, and span 0.16 eV (16% of ωB97M-V's).", "of_which_eV": {"zero-point": -0.07, "spin–orbit": 0.0}}, {"dissociative ionisation": "e⁻ + NbCl5(thf) → NbCl5⁺ + THF + 2 e⁻", "eV": {"ωB97M-V": 11.21, "PBE0-D3(BJ)": 10.96, "r²SCAN-D4": 10.95, "B2GP-PLYP-D3(BJ)": 11.23}, "agreement": "They agree on its sign, and span 0.28 eV (2% of ωB97M-V's).", "of_which_eV": {"zero-point": -0.07, "spin–orbit": 0.0}, "dissociation_energy_of_NbCl5(thf)⁺_into_these_in_ωB97M-V_eV": 1.81}, {"dissociative ionisation": "e⁻ + NbCl5(thf) → NbCl5 + THF⁺ + 2 e⁻", "eV": {"ωB97M-V": 10.23, "PBE0-D3(BJ)": 9.97, "r²SCAN-D4": 9.85, "B2GP-PLYP-D3(BJ)": 10.41}, "agreement": "They agree on its sign, and span 0.56 eV (5% of ωB97M-V's).", "of_which_eV": {"zero-point": -0.17, "spin–orbit": 0.0}, "dissociation_energy_of_NbCl5(thf)⁺_into_these_in_ωB97M-V_eV": 0.83}, {"dissociative attachment": "e⁻ + NbCl5(thf) → NbCl5⁻ + THF", "eV": {"ωB97M-V": -2.4, "PBE0-D3(BJ)": -2.23, "r²SCAN-D4": -2.02, "B2GP-PLYP-D3(BJ)": -1.99}, "agreement": "They agree on its sign, and span 0.41 eV (17% of ωB97M-V's).", "of_which_eV": {"zero-point": -0.11, "spin–orbit": -0.01}, "dissociation_energy_of_NbCl5(thf)⁻_into_these_in_ωB97M-V_eV": 0.67}, {"ion pair": "e⁻ + NbCl5(thf) → NbCl5⁻ + THF⁺ + e⁻", "eV": {"ωB97M-V": 6.82, "PBE0-D3(BJ)": 6.82, "r²SCAN-D4": 6.9, "B2GP-PLYP-D3(BJ)": 7.33}, "agreement": "They agree on its sign, and span 0.51 eV (7% of ωB97M-V's).", "of_which_eV": {"zero-point": -0.2, "spin–orbit": -0.01}}]}], "notes": ["In ωB97M-V the lowest dissociative ionisation here is e⁻ + NbCl5(thf) → NbCl4(thf)⁺ + Cl + 2 e⁻, at 10.00 eV. Another is lower in r²SCAN-D4.", "In ωB97M-V the lowest dissociative attachment here is e⁻ + NbCl5(thf) → NbCl5⁻ + THF, at -2.40 eV. It's the lowest in the other methods too."]}, "structures": [{"species": "NbCl5(thf)", "spin": "singlet", "in_ωB97X-D3(BJ)": {"parts": [{"part": "Nb", "count": 1, "Hirshfeld_charge_e": 0.72}, {"part": "Cl", "count": 4, "distances_Å": {"Nb–Cl": 2.321}, "Hirshfeld_charge_e": -0.21}, {"part": "Cl", "count": 1, "distances_Å": {"Nb–Cl": 2.246}, "Hirshfeld_charge_e": -0.13}, {"part": "thf", "count": 1, "distances_Å": {"Nb–O": 2.242}, "Hirshfeld_charge_e": 0.22}], "angles_degrees": {"Cl–Nb–Cl": [89, 96, 97, 167, 168], "Cl–Nb–O": [83, 84, 180]}, "zero_point_energy_eV": 3.471, "atoms_Å": "Nb 0.000 0.000 0.000; Cl 2.025 0.466 -1.033; Cl -2.221 -0.380 0.558; Cl -0.353 2.277 0.251; Cl 0.173 -2.200 -0.711; Cl 0.841 -0.342 2.054; C -1.012 0.433 -4.399; C -2.326 0.918 -3.782; C -1.899 1.286 -2.371; O -0.835 0.340 -2.053; C -0.393 -0.355 -3.257; H -0.372 1.289 -4.669; H -1.152 -0.189 -5.295; H -3.067 0.103 -3.760; H -2.769 1.774 -4.310; H -2.680 1.176 -1.608; H -1.470 2.297 -2.310; H 0.704 -0.371 -3.248; H -0.774 -1.385 -3.201"}}, {"species": "NbCl5(thf)⁺", "spin": "doublet", "⟨S²⟩_in_ωB97M-V": 0.76, "starts_relaxed": {"by the learned potential": 20, "by DFT": 3}, "in_ωB97X-D3(BJ)": {"parts": [{"part": "Nb", "count": 1, "Hirshfeld_charge_e": 0.75, "Hirshfeld_spin": 0.0}, {"part": "Cl", "count": 2, "distances_Å": {"Nb–Cl": 2.456}, "Hirshfeld_charge_e": 0.02, "Hirshfeld_spin": 0.5}, {"part": "Cl", "count": 2, "distances_Å": {"Nb–Cl": 2.23}, "Hirshfeld_charge_e": -0.05, "Hirshfeld_spin": 0.0}, {"part": "Cl", "count": 1, "distances_Å": {"Nb–Cl": 2.218}, "Hirshfeld_charge_e": -0.04, "Hirshfeld_spin": 0.0}, {"part": "thf", "count": 1, "distances_Å": {"Nb–O": 2.174}, "Hirshfeld_charge_e": 0.33, "Hirshfeld_spin": 0.0}], "angles_degrees": {"Cl–Nb–Cl": [62, 92, 94, 97, 108, 155], "Cl–Nb–O": [82, 83, 86, 87, 174]}, "zero_point_energy_eV": 3.473, "atoms_Å": "Nb 0.000 0.000 0.000; Cl 2.003 0.992 -1.018; Cl -2.108 0.016 0.727; Cl 0.183 2.439 -0.015; Cl 0.483 -2.063 -0.697; Cl 0.974 -0.152 1.987; C -0.868 0.507 -4.355; C -2.220 0.942 -3.788; C -1.878 1.278 -2.350; O -0.811 0.315 -1.992; C -0.286 -0.319 -3.225; H -0.231 1.380 -4.565; H -0.954 -0.084 -5.278; H -2.949 0.118 -3.831; H -2.650 1.808 -4.309; H -2.696 1.136 -1.634; H -1.450 2.284 -2.240; H 0.809 -0.305 -3.164; H -0.651 -1.356 -3.219"}}, {"species": "NbCl5(thf)⁻", "spin": "doublet", "⟨S²⟩_in_ωB97M-V": 0.75, "starts_relaxed": {"by the learned potential": 20, "by DFT": 3}, "in_ωB97X-D3(BJ)": {"parts": [{"part": "Nb", "count": 1, "Hirshfeld_charge_e": 0.57, "Hirshfeld_spin": 0.8}, {"part": "Cl", "count": 2, "distances_Å": {"Nb–Cl": 2.41}, "Hirshfeld_charge_e": -0.35, "Hirshfeld_spin": 0.05}, {"part": "Cl", "count": 2, "distances_Å": {"Nb–Cl": 2.388}, "Hirshfeld_charge_e": -0.32, "Hirshfeld_spin": 0.01}, {"part": "Cl", "count": 1, "distances_Å": {"Nb–Cl": 2.342}, "Hirshfeld_charge_e": -0.32, "Hirshfeld_spin": 0.07}, {"part": "thf", "count": 1, "distances_Å": {"Nb–O": 2.232}, "Hirshfeld_charge_e": 0.07, "Hirshfeld_spin": 0.02}], "angles_degrees": {"Cl–Nb–Cl": [89, 90, 91, 93, 97, 167, 173], "Cl–Nb–O": [83, 86, 87, 180]}, "zero_point_energy_eV": 3.429, "atoms_Å": "Nb 0.000 0.000 0.000; Cl 0.778 -2.134 -0.806; Cl -0.884 2.178 0.538; Cl 1.935 1.065 -0.906; Cl -2.134 -0.992 0.400; Cl 0.863 -0.337 2.152; C -0.914 0.576 -4.381; C -2.318 0.772 -3.802; C -2.023 1.075 -2.338; O -0.819 0.328 -2.050; C -0.209 -0.176 -3.260; H -0.430 1.552 -4.552; H -0.902 0.014 -5.327; H -2.903 -0.158 -3.892; H -2.884 1.584 -4.284; H -2.794 0.743 -1.631; H -1.808 2.139 -2.157; H 0.870 0.009 -3.185; H -0.385 -1.262 -3.298"}}], "notes_on_the_results": {"doubts": ["ωB97M-V lies 0.34 eV outside the other functionals' range for e⁻ + NbCl5(thf) → NbCl4(thf)⁻ + Cl, so the main value is unsure. In smaller compounds of transition metals where it did so, CCSD(T) usually lay towards the others."]}, "run_times": ["ωB97X-D3(BJ) relaxations of a neutral species, with its vibrations, and its single points in four functionals and with spin–orbit coupling, and its ions at that structure, its Hartree–Fock orbitals and its dipole in small fields, in PySCF, 2 runs (18 to 19 atoms): 2,332 to 2,914 s each on 16 vCPUs (AMD EPYC).", "search over the ions' shapes, conformers and spins, with the learned potential OrbMol-v2, 4 runs (6 to 19 atoms): 20 to 113 s each on 4 vCPUs (AMD EPYC).", "ωB97X-D3(BJ) relaxations of a cation, with its vibrations, and its single points in four functionals and with spin–orbit coupling, in PySCF, 2 runs (18 to 19 atoms): 1,174 to 2,813 s each on 16 vCPUs (Intel Xeon).", "ωB97X-D3(BJ) relaxations of an anion, with its vibrations, and its single points in four functionals and with spin–orbit coupling, in PySCF, 2 runs (18 to 19 atoms): 3,253 to 4,676 s each on 16 vCPUs (AMD EPYC).", "search over shapes, conformers and spins, with the learned potential OrbMol-v2 (18 atoms): 63 s on 4 vCPUs (AMD EPYC).", "ωB97X-D3(BJ) relaxations of a neutral species, with its vibrations, and its single points in four functionals and with spin–orbit coupling, and its ions at that structure, its Hartree–Fock orbitals and its dipole in small fields, in PySCF, 2 runs (1 to 13 atoms): 20 to 278 s each on 4 vCPUs (AMD EPYC).", "ωB97X-D3(BJ) relaxations of a cation, with its vibrations, and its single points in four functionals and with spin–orbit coupling, in PySCF, 2 runs (1 to 13 atoms): 14 to 252 s each on 4 vCPUs (AMD EPYC).", "ωB97X-D3(BJ) relaxations of an anion, with its vibrations, and its single points in four functionals and with spin–orbit coupling, in PySCF (1 atoms): 13 s on 4 vCPUs (AMD EPYC).", "ωB97X-D3(BJ) relaxations of a neutral species, with its vibrations, and its single points in four functionals and with spin–orbit coupling, and its ions at that structure, its Hartree–Fock orbitals and its dipole in small fields, in PySCF (6 atoms): 851 s on 8 vCPUs (AMD EPYC).", "ωB97X-D3(BJ) relaxations of a cation, with its vibrations, and its single points in four functionals and with spin–orbit coupling, in PySCF (6 atoms): 815 s on 8 vCPUs (AMD EPYC).", "ωB97X-D3(BJ) relaxations of an anion, with its vibrations, and its single points in four functionals and with spin–orbit coupling, in PySCF (6 atoms): 1,328 s on 8 vCPUs (AMD EPYC).", "ωB97X-D3(BJ) relaxations of an anion, in PySCF (13 atoms): 40 s on 4 vCPUs (Intel Xeon)."]}